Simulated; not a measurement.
{"formula": "YCo2Ga3", "space_group": "P6/mmm", "property": "magnetocrystalline anisotropy and orbital moments", "method": {"name": "r²SCAN with spin–orbit coupling, in the projected form, by second variation, summed by tetrahedra", "program": "dft", "known_error": "On 20 ferromagnetic metals in our tests, given their measured structures and orders, it had the measured easy direction for 16 and the anisotropy constant within a factor of two for 10, but another order can reverse its sign. r²SCAN has no unique form for spins that can tilt. On 60 random magnets with small cells, in the DFT code but with smearing, older PAW data and coarser k-meshes, the spin–orbit part in its multicollinear form, which we trust less, differed from the projected form's by a median of 21%, and had the other sign for 6. In the projected form, second variation came within 10% of self-consistent runs for 56 of the 58 of those that had both."}, "notes": ["The anisotropy is for 0 K, and includes the dipolar energy. We haven't tested the orbital moments against measurements.", "The remaining notes are on the crystal's structure and ground state.", "r²SCAN puts the magnetic metals Cr, Fe and Co too low in energy beside many of their compounds, so one that has been made can seem unstable, most of all where that element is among its competing phases.", "r²SCAN can give a metal moments that are too large, or that the real one lacks, and can choose the wrong order."], "caution": "The crystal's structure or ground state is in some doubt; see the notes after the results.", "structure": {"cell": {"a": 5.217, "c": 3.948}, "sites": [["Y", "1a", 0, 0, 0], ["Co", "2c", "1/3", "2/3", 0], ["Ga", "3g", 0.5, 0, 0.5]], "relaxed_in": "r²SCAN", "starting_structure": "a calculated one from the Alexandria database"}, "values": {"anisotropy_constant_MJ_per_m3": 0.59, "anisotropy_energy_meV_per_magnetic_atom": 0.17, "easy_axis": "c", "direction_is_clear_of_the_k_point_error": true, "orbital_moments_μB": {"spins along c": {"Co": 0.084}, "spins along a": {"Co": 0.084}}}, "ground_state": {"method": "r²SCAN", "program": "dft", "energy_above_hull_meV_per_atom": 81, "magnetic_order": "antiferromagnetic"}, "notes_on_the_results": {"notes": ["In the calculated order, spins are opposed in all of the Co–Co pairs at 3.01 Å and in all at 3.95 Å. The real crystal's pattern can be another.", "Spin–orbit coupling is added to the collinear state by second variation. In r²SCAN the spin moments within atomic spheres are Co ±1.23 μB.", "The easy axis is c. Spins at right angles to it, along a, cost 0.171 meV per magnetic atom more, so K = 0.59 MJ/m³, to within about 0.07 from the k-points and how they are summed.", "In meV per magnetic atom, the energy along a less that along c is made of +0.132 from spin–orbit coupling in second variation with smearing, +0.038 from removing the smearing and +0.001 from the dipolar fields between the atoms (without a sample's shape). Half the change in each element's spin–orbit energy is Y +0.039, Co +0.162, Ga −0.064. That splits what two elements cause together equally between them, and would add up to the first part if second order were exact.", "Orbital moments are means over a site's atoms, projected on orthogonalised (Löwdin) atomic orbitals, in second variation, and positive where parallel to the atom's spin.", "The dipolar part is summed over the spin density of the run without spin–orbit coupling. It leaves out each atom's field on itself, taking an atom to be all the points that lie nearest to it.", "In its projected form, r²SCAN sees the spin density only along the direction that is being tested, so a tilt of the spins away from that direction has no exchange field.", "The finest k-mesh has 6,615 points. The directions' energies are summed on it by tetrahedra, which have no smearing but converge more slowly with the k-mesh. The density, the spin and orbital moments and the elements' shares have a Gaussian smearing of 0.1 eV. The PAW data and the cutoff, of 561 eV, are the defaults of the DFT code.", "The remaining notes are on the crystal's structure and ground state.", "Another structure of this formula, one from OQMD in space group Cmcm, lies 26 meV per atom below the crystal."]}, "run_times": {"this_property": ["r²SCAN single point (12 atoms, 245 k-points, spin-polarised): 25 s on 4 vCPUs (Intel Xeon).", "NumPy and SciPy, dipolar sum over the spin density: 8 s on 4 vCPUs (Intel Xeon).", "r²SCAN single point with force-theorem magnetic anisotropy, continued from the converged state, 2 runs (12 atoms, 245 k-points, spin-polarised): 3.7 min (1,960-point k-mesh for the non-self-consistent bands) and 5.8 min (6,615-point k-mesh for the non-self-consistent bands) on 4 vCPUs (Intel Xeon).", "Together these used 40 vCPU-minutes."]}}